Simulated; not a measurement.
{"step": "Zn–O + H₂ → Zn–H + H–O", "site": "one of the stack's own Zn–O bonds", "place": "0.1 Å into the amorphous SiO₂ from interface 1, amorphous InGaZnO₄ under amorphous SiO₂", "stack": "amorphous SiO₂ on amorphous InGaZnO₄ (model 2)", "series": ["the reactions of one bond (at Zn58–O180, one of the stack's own Zn–O bonds) in a stack of amorphous SiO₂ on amorphous InGaZnO₄ (model 2), by the reagent", "the step X–Y + H₂ → X–H + H–Y (X and Y are the bond's own atoms), at the bonds of one interface in a stack of amorphous SiO₂ on amorphous InGaZnO₄ (model 2), at interface 1, amorphous InGaZnO₄ under amorphous SiO₂"], "model": "The clean cell has 245 atoms and is 11.0 × 11.0 Å in the plane. It repeats 14 Å of amorphous InGaZnO₄ and 13 Å of amorphous SiO₂, with no vacuum. The periodic stack has 14 Å of amorphous InGaZnO₄ and 13 Å of amorphous SiO₂, with two abrupt interfaces and no hydrogen. Both glasses were melted and quenched together, with walls to keep their cations from mixing, on the learned potential NEP89, and then annealed on the learned potential PET-MAD, while a restraint kept the layers from polarising along the normal. This one was chosen from 8 that r²SCAN relaxed, by their energies, gaps, built-in fields and odd coordinations. r²SCAN aged it by keeping whichever of 280 local disturbances lowered it, and relaxed its atoms and its period at a fixed area. It is one model of many possible local structures.", "method": "Plane-wave PAW DFT in our DFT code, with waves that fade out about a cutoff of 510 eV and end at 561, the one k-point (¼, ¼, ¼) and 0.01 eV of Gaussian smearing. A model of springs sketched routes for this step, with its possible partners and the sides from which they meet. PET-MAD and another learned potential followed those, and proposed 2 routes. The meta-GGA r²SCAN took a single point at each one's top, and relaxed the ends of each, with all atoms free in a fixed lattice. It ran a climbing-image nudged elastic band of five inner images on 1 of them. The screened hybrid HSE06 then relaxed that route's ends and band again. The values in the double range-separated hybrid HISS are single points on HSE06's structures. The values in r²SCAN+rVV10 and the GGA RPBE are single points on r²SCAN's structures. The periodic images of each stage's fitted dipole are removed by this study's own model of layered dielectrics. Every functional's start, top and end were solved with a search for lower electronic states. This is one step at one site of one model, and another mechanism can be lower. The energies have no vibrations, tunnelling or temperature.", "known_errors": "Against 10 measured activation energies of H₂'s reaction with dangling bonds and of the H's loss, with zero-point terms, HSE06 was 0.35 eV off on average (16% of their size). That missed our marks, but beat predicting no change between like cases. The others' mean misses were: HISS 0.36 eV (17%), r²SCAN 0.39 eV (18%). At the Si and Ge of a channel, its barriers counted from H₂ in the gas were on average 0.33 eV too low (21%), and its energies to free an H atom 0.48 eV too high (18%). Some of the measured barriers count from H₂ dissolved in the oxide, which could move that first error by 0.1 eV (6%) either way. Those are all in Si, SiGe, SiC or SiO₂, and no other material's, passivant's or step's energy was checked. In 162 cases drawn at random, a wider search from another seed found a top over 0.1 eV lower in r²SCAN for 11, by up to 1.05 eV (65% of its barrier). In 124 cases, VASP's r²SCAN barrier on the same structures differed by 0.01 eV on average (0.9%).", "notes": ["In HSE06 and r²SCAN an atom over 5 Å away moves by over 0.4 Å between the ends, so the energies may include a change in the stack itself."], "conventions": "The reaction energy is the end's less the start's. Each is this route's own local minimum, with the reactants or the products side by side, and their lowest form can lie well under it. Atoms keep their numbers in the clean stack, but for added ones and the site's own H, which follow those, and z runs across the layers. Each near atom is given in one periodic image, so a bond may cross the cell's edge. An IAO charge is an atom's charge in our DFT code's intrinsic atomic orbitals.", "bonds_in_HSE06": {"broken": ["In28–O180", "Zn58–O180", "H246–H247"], "formed": ["In28–H246", "Zn58–H246", "O180–H247"]}, "barrier_eV": {"HSE06": 1.48, "HISS": 1.59, "r²SCAN": 1.46, "r²SCAN+rVV10": 1.46, "RPBE": 1.38}, "reverse_barrier_eV": {"HSE06": 1.37, "HISS": 1.43, "r²SCAN": 1.29, "r²SCAN+rVV10": 1.29, "RPBE": 1.38}, "reaction_energy_eV": {"HSE06": 0.1, "HISS": 0.17, "r²SCAN": 0.17, "r²SCAN+rVV10": 0.17, "RPBE": 0.0}, "eV over the neutral site alone and H₂ in the gas": {"start": {"HSE06": 0.23, "HISS": 0.18, "r²SCAN": 0.15, "r²SCAN+rVV10": 0.04, "RPBE": 0.55}, "top": {"HSE06": 1.71, "HISS": 1.77, "r²SCAN": 1.61, "r²SCAN+rVV10": 1.51, "RPBE": 1.93}, "end": {"HSE06": 0.34, "HISS": 0.34, "r²SCAN": 0.32, "r²SCAN+rVV10": 0.22, "RPBE": 0.55}}, "agreement_of_the_functionals": {"spread_of_the_barrier": "0.21 eV, or 14% of HSE06's barrier", "all_give_the_reaction_energy_one_sign": false}, "paths": {"HSE06": {"distance_along_it_angstrom": [0.0, 0.76, 3.06, 4.79, 6.29, 8.25, 9.52], "uncorrected_energy_eV": [0.0, 0.06, 0.39, 0.81, 1.48, 0.33, 0.1], "lengths_angstrom": {"In28–O180": [2.08, 2.08, 2.08, 2.02, 2.18, 2.89, 3.19], "In28–H246": [3.58, 3.18, 2.63, 2.59, 2.37, 1.78, 1.78], "Zn58–O180": [2.09, 2.08, 2.08, 3.16, 3.27, 3.83, 3.99], "Zn58–H246": [4.56, 3.97, 2.74, 2.61, 1.75, 1.73, 1.76], "O180–H247": [2.87, 2.9, 2.48, 1.96, 1.21, 0.96, 0.97], "H246–H247": [0.74, 0.74, 0.74, 0.74, 0.98, 2.11, 2.76]}}, "r²SCAN": {"distance_along_it_angstrom": [0.0, 0.83, 3.17, 4.85, 6.62, 8.08, 9.72], "uncorrected_energy_eV": [0.0, 0.03, 0.33, 0.75, 1.46, 0.56, 0.17], "lengths_angstrom": {"In28–O180": [2.09, 2.09, 2.09, 2.04, 2.21, 2.71, 3.18], "In28–H246": [3.61, 3.23, 2.65, 2.57, 2.32, 1.81, 1.78], "Zn58–O180": [2.09, 2.09, 2.07, 2.94, 3.33, 3.74, 4.0], "Zn58–H246": [4.61, 4.0, 2.9, 2.69, 1.76, 1.7, 1.74], "O180–H247": [2.81, 3.03, 2.57, 1.99, 1.23, 0.96, 0.97], "H246–H247": [0.74, 0.74, 0.74, 0.74, 0.97, 1.9, 2.8]}}}, "hydrogen's_vibrations_in_r²SCAN": {"moving_atoms_with_all_others_held": ["H246", "H247"], "harmonic_modes_per_cm": {"start": [169, 317, 359, 412, 481, 4446], "top": ["829i", 564, 823, 1326, 1447, 1917], "end": [515, 581, 893, 1204, 1592, 3524], "H₂ in the gas": [4437]}, "zero_point_energy_to_add_eV": {"barrier": {"H": -0.007, "D": -0.005}, "top_over_H₂_in_the_gas": {"H": 0.1, "D": 0.07}, "reverse_barrier": {"H": -0.138, "D": -0.098}, "reaction_energy": {"H": 0.132, "D": 0.093}}}, "rates": {"about": "Estimates as (kT/h) exp(−barrier/kT), with any zero-point term above, and with no entropy or tunnelling. They are for atoms that already lie as at that end, so the supply of a reactant isn't in them. A barrier under 0.15 eV has none, nor has a path with no top between its ends, or an end that is held or that lies over a dip. The isotope ratio is from the harmonic partition functions of the modes above. An error of 0.1 eV is a factor of 18 at 125 °C, and of 6 at 400 °C.", "forward at 125 °C": {"log10_per_second": {"HSE06": -5.7, "HISS": -7.1, "r²SCAN": -5.5, "r²SCAN+rVV10": -5.5, "RPBE": -4.5}, "spread_in_decades": 2.6, "rate_over_that_with_D_for_every_moving_H": 2.2}, "forward at 400 °C": {"log10_per_second": {"HSE06": 2.1, "HISS": 1.3, "r²SCAN": 2.3, "r²SCAN+rVV10": 2.3, "RPBE": 2.9}, "spread_in_decades": 1.6, "rate_over_that_with_D_for_every_moving_H": 2.1}, "reverse at 125 °C": {"log10_per_second": {"HSE06": -2.7, "HISS": -3.4, "r²SCAN": -1.7, "r²SCAN+rVV10": -1.7, "RPBE": -2.8}, "spread_in_decades": 1.7, "rate_over_that_with_D_for_every_moving_H": 3.7}, "reverse at 400 °C": {"log10_per_second": {"HSE06": 3.9, "HISS": 3.5, "r²SCAN": 4.5, "r²SCAN+rVV10": 4.5, "RPBE": 3.8}, "spread_in_decades": 1.0, "rate_over_that_with_D_for_every_moving_H": 2.4}}, "electrons_in_HSE06": {"gap of amorphous InGaZnO₄, eV": 2.62, "start": {"iao_charges": {"H246": -0.01, "H247": 0.01, "Zn58": 1.52, "O180": -0.98}}, "top": {"iao_charges": {"H246": -0.29, "H247": 0.24, "Zn58": 1.49, "O180": -0.87}, "localised orbitals over the valence edge of amorphous InGaZnO₄": [{"eV": 0.22, "spin": "both", "filling": 1.0, "largest_shares": {"O76": 0.38, "H246": 0.14, "O77": 0.11, "O180": 0.1}}]}, "end": {"iao_charges": {"H246": -0.28, "H247": 0.4, "Zn58": 1.5, "O180": -0.86}}}, "ends_in_HSE06": {"start": [{"atom": "H246", "bonds_angstrom": {"H247": 0.74}}, {"atom": "H247", "bonds_angstrom": {"H246": 0.74}}, {"atom": "Zn58", "bonds_angstrom": {"O76": 1.872, "O183": 1.954, "O180": 2.086, "O113": 2.269}, "bond_angles_degrees": [75.8, 88.5, 107.8, 110.4, 112.6, 136.9]}, {"atom": "O180", "bonds_angstrom": {"Si151": 1.629, "In28": 2.08, "Zn58": 2.086}, "bond_angles_degrees": [93.2, 115.6, 128.9]}], "end": [{"atom": "H246", "bonds_angstrom": {"Zn58": 1.756, "In28": 1.776}, "bond_angles_degrees": [107.9]}, {"atom": "H247", "bonds_angstrom": {"O180": 0.968}}, {"atom": "Zn58", "bonds_angstrom": {"H246": 1.756, "O76": 1.87, "O183": 1.925, "O113": 2.28}, "bond_angles_degrees": [76.4, 85.7, 104.1, 111.6, 114.2, 141.5]}, {"atom": "O180", "bonds_angstrom": {"H247": 0.968, "Si151": 1.624}, "bond_angles_degrees": [117.5]}]}, "near_atoms_in_HSE06_angstrom": {"start": {"H247": [-0.37, -1.59, 1.62], "H246": [-0.12, -1.09, 2.11], "O180": [0.63, 0.5, -0.06], "In28": [1.92, -0.94, -0.83], "Zn58": [-0.11, 1.03, -1.94], "Si151": [0.97, 1.75, 0.94], "O128": [-0.11, 2.9, 0.64], "O204": [-2.72, -1.01, 0.66], "O76": [-1.8, 0.3, -2.28], "O113": [1.44, -0.35, -2.86], "O184": [2.48, 2.21, 0.53], "O207": [2.34, -2.06, 1.04], "O118": [0.98, 1.47, 2.51], "O95": [-2.05, 0.17, 3.08], "O134": [0.11, -3.64, 0.61], "O183": [1.13, 2.23, -2.84], "Si164": [-3.18, -0.19, 1.99], "Si158": [-0.42, 3.83, -0.64], "O99": [-1.25, 3.03, -1.82], "O195": [3.54, 0.17, 1.84], "Si168": [1.63, -3.64, 1.02], "O182": [2.11, -1.21, 3.55], "Ga17": [2.13, 1.05, -3.97], "In24": [-2.91, 1.93, -2.86], "Si152": [-1.7, 0.52, 4.63], "O130": [-0.41, 1.49, 4.67], "O116": [-0.12, -2.86, 4.19]}, "top, those over 0.1 Å from the start": {"H247": [0.0, 0.0, 0.0], "H246": [-0.39, -0.29, -0.85], "O180": [0.88, 0.17, 0.82], "Zn58": [-0.23, 0.82, -2.19], "Si151": [1.07, 1.75, 1.18], "O128": [-0.15, 2.55, 0.5], "O204": [-2.64, -1.08, 0.68], "O76": [-1.99, 0.25, -2.46], "O207": [2.44, -2.15, 1.05], "O118": [1.16, 2.04, 2.73], "O95": [-1.97, 0.22, 3.04], "O183": [1.0, 2.11, -2.88], "Si158": [-0.44, 3.65, -0.65], "O99": [-1.34, 3.01, -1.87]}, "end, those over 0.1 Å from the start": {"H247": [-0.32, 0.21, 2.09], "H246": [0.41, 0.26, -0.57], "O180": [0.58, 0.41, 1.78], "In28": [1.73, -0.89, -0.89], "Zn58": [-0.12, 0.91, -2.12], "Si151": [0.93, 1.97, 1.48], "O128": [-0.24, 2.66, 0.62], "O76": [-1.84, 0.21, -2.34], "O113": [1.46, -0.44, -3.04], "O184": [2.28, 2.01, 0.59], "O118": [1.17, 2.72, 2.88], "O95": [-1.99, 0.24, 2.97], "O183": [1.12, 2.15, -2.92], "Si158": [-0.46, 3.67, -0.62], "O99": [-1.29, 2.93, -1.85], "O182": [2.23, -1.36, 3.57], "Ga17": [2.15, 1.0, -4.06]}}, "run_times": ["r²SCAN relaxation in our DFT code (245 atoms): 64 s on 16 vCPUs (AMD EPYC).", "r²SCAN single point with a search for lower states in our DFT code, 4 runs (245 to 247 atoms): 119 to 440 s each on 16 vCPUs (AMD EPYC, Intel Xeon).", "sketches of the reaction's routes from a model of springs: 4 s on 2 vCPUs (Intel Xeon).", "searches for saddles and their ends with a learned potential, and not DFT (247 atoms): 33 s on one shared H100.", "r²SCAN single point in our DFT code, 2 runs (247 atoms): 56 to 142 s each on 16 vCPUs (Intel Xeon).", "r²SCAN relaxation of a reaction's end in our DFT code, 4 runs (247 atoms): 140 to 341 s each on 16 vCPUs (AMD EPYC, Intel Xeon).", "search of the reaction's routes with the learned potential PET-MAD (247 atoms): 1,177 s on 16 vCPUs (AMD EPYC).", "r²SCAN elastic band in our DFT code (247 atoms): 1,190 s on 16 vCPUs (AMD EPYC).", "HSE06 relaxation in our DFT code (245 atoms): 499 s on 16 vCPUs (AMD EPYC).", "HSE06 single point with a search for lower states in our DFT code, 4 runs (245 to 247 atoms): 35 to 40 s each on one H200.", "HSE06 relaxation of a reaction's end in our DFT code, 2 runs (247 atoms): 16 to 20 s each on one H200.", "HSE06 elastic band in our DFT code (247 atoms): 132 s on one H200.", "HISS single point with a search for lower states in our DFT code, 4 runs (245 to 247 atoms): 53 to 74 s each on one H200.", "RPBE single point with a search for lower states in our DFT code, 4 runs (245 to 247 atoms): 85 to 99 s each on 16 vCPUs (AMD EPYC).", "r²SCAN+rVV10 single point with a search for lower states in our DFT code, 4 runs (245 to 247 atoms): 113 to 378 s each on 16 vCPUs (AMD EPYC, Intel Xeon).", "r²SCAN displacements of hydrogen in our DFT code, 3 runs (247 atoms): 258 to 755 s each on 16 vCPUs (AMD EPYC, Intel Xeon)."]}